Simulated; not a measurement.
{"formula": "C7H7LaN2O8", "space_group": "P-1", "property": "relaxed structure and formation energy", "method": {"name": "r²SCAN+rVV10", "program": "dft", "known_error": "On molecular and organic crystals with hydrogen in our tests, none with a Hubbard U, it put 14 formation energies 0.1 eV per atom below their measured enthalpies, and made volumes 5% too small, on average. Its competing phases and elements may have used any of our builds. Put on one zero, their energies agreed within 0.13 meV per atom in nine of ten, but about one magnetic run in fifty ended in another state."}, "notes": ["The hull is built from a list of measured and predicted phases of these elements, in the same method. Most of those were relaxed by a learned potential and then loosely by DFT, which in a few left the potential's cell as it was.", "The formation energy leaves out zero-point energy, which matters with so much hydrogen.", "An organic compound can lie far above the hull and still keep, since its bonds change only over high barriers.", "The groups are judged by their atoms' distances, and leave out bonds to metals.", "A label such as C1 counts that element's sites, in the structure's order.", "Our list of phases has no other structure of this formula, so none was compared.", "The gap in r²SCAN+rVV10 is typically 20 to 30% too narrow, by our tests."], "values": {"formation_energy_eV_per_atom": -1.023, "energy_above_hull_meV_per_atom": 149, "cohesive_energy_eV_per_atom": 5.3, "band_gap_eV": 3.15, "gap_is_direct": false, "least_direct_gap_eV": 3.18, "density_g_per_cm3": 2.49, "volume_Å3_per_atom": 10.28, "magnetic_order": "none", "covalent_groups_of_non_metals_per_formula_unit": {"C2O4": 1, "C5H3N2O2": 1, "H2O": 2}, "dimensions_of_bonding": 2, "is_polar": false, "nearest_neighbours_Å": {"O–H": 0.98, "C–H": 1.08, "C–O": 1.25, "C–N": 1.33, "La–O": 2.51}, "neighbours": {"La": "9 O at 2.51 to 2.85 Å and 1 N at 2.83 Å", "C1, C2 and C7": "2 O at 1.25 to 1.27 Å (123 to 126° apart) and 1 C at 1.49 to 1.56 Å", "C3": "1 N at 1.34 Å and 2 C at 1.39 and 1.49 Å", "C4, C5 and C6": "1 H at 1.08 to 1.09 Å, 1 N at 1.33 Å and 1 C at 1.39 Å (N–C–C 121°)", "O1, O2, O6 and O8": "1 C at 1.25 to 1.26 Å and 1 La at 2.55 to 2.85 Å", "O3 and O7": "2 H at 0.98 to 1.00 Å (100 to 106° apart) and 1 La at 2.51 to 2.59 Å", "O4": "1 C at 1.27 Å and 2 La at 2.57 and 2.62 Å", "O5": "1 C at 1.25 Å and 1 La at 2.53 Å", "N1": "2 C at 1.33 and 1.34 Å (117° apart) and 1 La at 2.83 Å", "N2": "2 C at 1.33 Å (117° apart)", "H1, H2 and H4": "1 O at 0.98 Å, facing 1 O at 1.79 to 1.83 Å (O–H···O 153 to 170°)", "H3, H6 and H7": "1 C at 1.08 to 1.09 Å", "H5": "1 O at 1.00 Å, facing 1 N at 1.73 Å (O–H···N 173°)"}, "shortest_distances_of_other_pairs_Å": {"La–C": 3.1}, "lowest_mixture_of_other_formulas": [{"formula": "NH4HCO3", "space_group": "Pccn", "share_of_atoms": 0.509, "formation_energy_eV_per_atom": -0.965, "structure_is_from": "the Materials Project"}, {"formula": "C", "share_of_atoms": 0.182}, {"formula": "La(CO3)(OH)", "space_group": "P2_12_12_1", "share_of_atoms": 0.178, "formation_energy_eV_per_atom": -2.398, "structure_is_by_analogy": true}, {"formula": "La2(CO3)3", "space_group": "I2_13", "share_of_atoms": 0.102, "formation_energy_eV_per_atom": -2.474, "structure_is_from": "our own calculations"}, {"formula": "N2", "space_group": "P4_2/mnm", "share_of_atoms": 0.029, "formation_energy_eV_per_atom": -0.047, "structure_is_from": "the Materials Project"}], "energy_above_that_mixture_meV_per_atom": 149}, "structure": {"cell": {"a": 7.861, "b": 8.631, "c": 8.721, "alpha": 115.24, "beta": 99.72, "gamma": 97.32}, "sites": [["La", "2i", 0.1624, 0.4206, 0.1781], ["C", "2i", 0.0716, 0.9938, 0.07], ["C", "2i", 0.1127, 0.3463, 0.7526], ["C", "2i", 0.2298, 0.2216, 0.7465], ["C", "2i", 0.2436, 0.09, 0.5899], ["C", "2i", 0.4194, 0.1288, 0.8985], ["C", "2i", 0.4324, -0.0043, 0.7414], ["C", "2i", 0.4412, 0.5263, 0.5659], ["O", "2i", 0.0119, 0.3264, 0.6159], ["O", "2i", 0.0547, 0.8492, 0.0749], ["O", "2i", 0.078, 0.7057, 0.7104], ["O", "2i", 0.1172, 0.4672, 0.9031], ["O", "2i", 0.1921, 0.1275, 0.1672], ["O", "2i", 0.2851, 0.529, 0.5049], ["O", "2i", 0.2968, 0.7315, 0.2505], ["O", "2i", 0.4913, 0.4375, 0.2794], ["N", "2i", 0.3155, 0.2388, 0.9009], ["N", "2i", 0.3431, 0.9755, 0.588], ["H", "2i", 0.0229, 0.7182, 0.6084], ["H", "2i", 0.1614, 0.6338, 0.6626], ["H", "2i", 0.1728, 0.076, 0.4648], ["H", "2i", 0.2243, 0.7801, 0.187], ["H", "2i", 0.3213, 0.817, 0.3769], ["H", "2i", 0.4938, 0.1483, 0.0242], ["H", "2i", 0.4816, 0.0936, 0.2596]], "relaxed_in": "r²SCAN+rVV10", "before_relaxation": {"source": "a measured one from the Crystallography Open Database", "space_group": "P-1", "cell": {"a": 8.04, "b": 8.734, "c": 8.833, "alpha": 115.55, "beta": 101.45, "gamma": 95.79}, "sites": [["La", "2i", 0.1606, 0.4148, 0.1775], ["C", "2i", 0.0718, 0.9928, 0.0701], ["C", "2i", 0.1064, 0.3436, 0.7542], ["C", "2i", 0.225, 0.2206, 0.7477], ["C", "2i", 0.2423, 0.0947, 0.5934], ["C", "2i", 0.4151, 0.1284, 0.8986], ["C", "2i", 0.4324, 0.0026, 0.7436], ["C", "2i", 0.4447, 0.5282, 0.5653], ["O", "2i", 0.0067, 0.324, 0.6159], ["O", "2i", 0.0571, 0.8495, 0.0715], ["O", "2i", 0.0746, 0.698, 0.7097], ["O", "2i", 0.108, 0.4602, 0.902], ["O", "2i", 0.1879, 0.1241, 0.1678], ["O", "2i", 0.2881, 0.524, 0.5025], ["O", "2i", 0.2978, 0.7208, 0.2501], ["O", "2i", 0.4845, 0.4279, 0.2799], ["N", "2i", 0.3086, 0.2366, 0.9026], ["N", "2i", 0.344, 0.9827, 0.5891], ["H", "2i", 0.0293, 0.7079, 0.621], ["H", "2i", 0.1611, 0.6534, 0.69], ["H", "2i", 0.1809, 0.0878, 0.4889], ["H", "2i", 0.2417, 0.763, 0.1929], ["H", "2i", 0.3173, 0.7913, 0.3559], ["H", "2i", 0.4798, 0.1379, 0.0032], ["H", "2i", 0.4921, 0.0706, 0.2529]]}}, "measured": ["Measured at an unlisted temperature: a = 8.040 Å, b = 8.734 Å, c = 8.833 Å, α = 115.55°, β = 101.45° and γ = 95.79° (Han et al., Acta Crystallographica E, 2009; COD 2220475). The relaxed volume is 4.1% smaller. In the measured cell, the relaxed fractional coordinates put every atom but H within 0.10 Å of its measured place, and every H within 0.23 Å. A measured place of H is often rough, above all where it was found with X-rays, which hardly see H and put it too near the atom that it is bonded to."], "notes_on_the_results": {"notes": ["DFT reaches this structure both by itself and after a learned potential has taken the relaxation's first steps. No distortion of lower symmetry was looked for, except any that an order of spins or orbitals brings, so the crystal may be unstable against one.", "Through its 9 O and 1 N, La shares an edge with 1 La. That count leaves out C.", "The strongest bonds, judged by their lengths, form layers, and the shortest contact between those is N–H at 1.73 Å. Between atoms other than H it is O–O at 2.70 Å.", "The formation energy is relative to double hcp La, graphite, O₂ molecules, N₂ molecules and H₂ molecules.", "No moments survive from a start with parallel spins.", "The band gap is indirect, from the zone-boundary point k = (0.5, −0.5, 0) to the zone-boundary point k = (0, 0.5, −0.5). The least direct gap lies at the zone-boundary point k = (0, 0.5, −0.5). Here k is in the reciprocal axes of the conventional cell."]}, "run_times": {"relaxation_and_ground_state": ["The learned potential PET-MAD, first guess at the structure, which DFT may not use (50 atoms): 50 s on 4 vCPUs (Intel Xeon).", "r²SCAN+rVV10 single point, 2 runs (50 atoms, 3×3×3 k-mesh, spin-polarised): 17 to 23 s each on 16 vCPUs (AMD EPYC).", "r²SCAN+rVV10 relaxation, 4 runs (50 atoms): from 17 s (12 k-points, 7 steps) to 32 s (3×3×3 k-mesh, 11 steps) on 16 vCPUs (AMD EPYC), summing to 97 s.", "r²SCAN+rVV10 single point with band energies, 2 runs (50 atoms, 3×3×3 k-mesh): 24 s (bands at 93 k-points) and 29 s (bands at 52 k-points) on 16 vCPUs (AMD EPYC).", "Together these used 54 vCPU-minutes."]}}